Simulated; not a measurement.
{"formula": "FeCoGaSi", "space_group": "F-43m", "property": "orbital make-up of the electronic states", "method": {"name": "r²SCAN, with Löwdin's projections of the states", "program": "our DFT code", "known_error": "In our tests on 61 crystals, our DFT code and VASP agreed within 0.05 eV on a centre and 1 point on a share nine times in ten, but another choice of orbitals often changes a share by 10 to 60% of itself, and typically moves a centre by 0.1 eV, or by 0.3 for an early metal's d and 0.7 for a metal's p."}, "notes": ["Our DFT code projects the states on free atoms' orbitals, made orthogonal by Löwdin's method, and our own script averages over energy, so counts and shares are approximate.", "A shell's centre is the mean energy of the middle 80% of its filled states, over all its element's atoms, and its marks are the means around their 10% and 90% points. Its count includes its share of the bonds, so a formally empty shell has one too.", "Energies are from the Fermi level, and states are counted down to −12 eV, or −17 for Ga 4s, Ga 4p and Si 3p. A shell may have gaps between its marks, so its centre is a mean and needn't be a level. Weight in a distant band can pull a mark far out, and the centre too.", "Densities of states are of both spins, and are converged to about 5%, except beside narrow peaks and in dips. Those at the Fermi level are averaged over about 0.1 eV, so beside a steep edge they take in its tail.", "The rest of the states lies in shells that aren't named, such as most elements' outer s, or in no orbital, as between the atoms. Most metals' empty p shells aren't projected on, so their neighbours' counts and shares take in part of that weight.", "The remaining notes are on the crystal's structure and ground state.", "r²SCAN puts the magnetic metals Cr, Fe and Co too low in energy beside many of their compounds, so one that has been made can seem unstable, most of all where that element is among its competing phases.", "r²SCAN can give a metal moments that are too large, or that the real one lacks, and can choose the wrong order."], "caution": "The crystal's structure or ground state is in some doubt; see the notes after the results.", "structure": {"cell": {"a": 5.605}, "sites": [["Fe", "4a", 0, 0, 0], ["Co", "4b", 0.5, 0.5, 0.5], ["Ga", "4c", 0.25, 0.25, 0.25], ["Si", "4d", 0.75, 0.75, 0.75]], "relaxed_in": "r²SCAN", "starting_structure": "a calculated one from the Alexandria database"}, "values": {"filled_shells": {"Fe 3d": {"electrons_per_atom": 7.1, "centre_eV": -2.02, "lower_mark_eV": -4.8, "upper_mark_eV": -0.7}, "Co 3d": {"electrons_per_atom": 8.1, "centre_eV": -2.19, "lower_mark_eV": -4.6, "upper_mark_eV": -0.9}, "Ga 4s": {"electrons_per_atom": 1.1, "centre_eV": -8.46, "lower_mark_eV": -11.8, "upper_mark_eV": -4.9}, "Ga 4p": {"electrons_per_atom": 2.4, "centre_eV": -5.35, "lower_mark_eV": -10.7, "upper_mark_eV": -1.6}, "Si 3p": {"electrons_per_atom": 2.8, "centre_eV": -5.3, "lower_mark_eV": -9.2, "upper_mark_eV": -2.2}}, "states_at_the_fermi_level_per_eV_per_atom": 0.21, "mean_states_per_eV_per_atom_in_ranges_from_the_fermi_level": {"−1.5 to 0 eV": 0.95, "−0.3 to 0 eV": 0.21, "0 to 0.3 eV": 0.3, "0 to 1.5 eV": 0.49}, "shares_at_the_fermi_level_percent": {"Fe 3d": 39, "Co 3d": 34, "Ga 4p": 9, "Si 3p": 9, "Ga 4s": 1, "the rest": 8}, "states_at_the_fermi_level_per_eV_per_atom_of_its_element": {"Fe 3d": 0.32, "Co 3d": 0.28, "Ga 4s": 0.004, "Ga 4p": 0.076, "Si 3p": 0.071}}, "ground_state": {"method": "r²SCAN", "program": "our DFT code", "energy_above_hull_meV_per_atom": 139, "magnetic_order": "antiferromagnetic"}, "notes_on_the_results": {"notes": ["Within 1.5 eV of the Fermi level the density of states, per eV and atom and averaged over about 0.1 eV, is highest (1.87) at the lower end of that range. Within 1.5 eV of the Fermi level it is lowest (0.20) at −0.10 eV.", "The remaining notes are on the crystal's structure and ground state.", "In its magnetic order, a distortion strains the crystal by up to 1.6%, which is averaged out in the structure that is given."]}, "run_times": {"this_property": ["Our DFT code, r²SCAN single point with density of states (8 atoms, 486 k-points, 3,468-point k-mesh for the density of states, spin-polarised): 78 s on 16 vCPUs (Intel Xeon)."]}}